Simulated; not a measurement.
{"formula": "La4In3Sn", "space_group": "I4/mmm", "property": "Mössbauer parameters", "of": {"nucleus": "119Sn"}, "method": {"name": "r²SCAN", "program": "dft", "known_error": "In our tests its isomer shifts missed 27 measured ones by 0.12 mm/s on average, and its splittings were typically a quarter off, and too large for tin(II)."}, "notes": ["The parameters are for atoms at rest. Velocities are for the γ ray of 23.87 keV. The splitting has the sign of eQVzz, for the excited level's tabulated quadrupole moment Q of −132 mb (Stone, IAEA, INDC(NDS)-0833, 2021).", "The isomer shift is against CaSnO₃ or SnO₂, from the density at the nucleus by a straight line that is fitted to the measured shifts of 27 sites. How well it ranks similar crystals hasn't been tested.", "Spin–orbit coupling is left out, which can move the gradients at and beside In and Sn. In our tests it moved some heavy elements' by next to nothing, and Bi's in Bi₂Se₃ by over half."], "caution": "The crystal's structure or ground state is in some doubt; see the notes after the results.", "structure": {"cell": {"a": 5.645, "c": 15.541}, "sites": [["La", "8g", 0, 0.5, 0.1247], ["In", "2a", 0, 0, 0], ["In", "4e", 0, 0, 0.2465], ["Sn", "2b", 0, 0, 0.5]], "relaxed_in": "r²SCAN", "starting_structure": "a calculated one from the Alexandria database"}, "values": {"sites": {"Sn": {"isomer_shift_mm_per_s": 2.09, "quadrupole_splitting_mm_per_s": -0.04, "Vzz_1e21_V_per_m2": 0.46, "asymmetry": 0, "Vzz_axis": "along c"}}}, "ground_state": {"method": "r²SCAN", "program": "dft", "energy_above_hull_meV_per_atom": 72, "magnetic_order": "none"}, "notes_on_the_results": {"notes": ["At Sn, a coarser mesh of k-points changes the quadrupole splitting by 0.01 mm/s.", "By Löwdin's projections, Sn's valence shell holds 1.42 s and 2.83 p electrons, of which the p orbital along the axis of Vzz holds 0.94 electrons, and the two across it 0.95 each on average. These counts move charge from anions to cations, so they compare only between sites with like neighbours, and to about 0.03 electron. In our tests an imbalance of under 0.2 electron followed the gradient poorly. In a few test crystals an s electron was worth about +3.6 mm/s of shift, and a p electron −0.4.", "The remaining notes are on the crystal's structure and ground state.", "Another structure of this formula, one built by analogy with a form of La₄Pb₃Sn, in space group Pmm2, lies 56 meV per atom below the crystal."]}, "run_times": {"this_property": ["r²SCAN single point with electric field gradients (8 atoms, 1,728 k-points): 11 s on 16 vCPUs (AMD EPYC).", "r²SCAN single point with electric field gradients (8 atoms, 800 k-points): 16 s on 4 vCPUs (AMD EPYC).", "r²SCAN single point (8 atoms, 392 k-points): 24 s on 4 vCPUs (AMD EPYC).", "Together these used 5.6 vCPU-minutes."]}}